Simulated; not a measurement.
{"film": "MoSi2", "face": "tetragonal MoSi₂(110)", "precursor": "Mo(CO)6", "co_reactants": ["SiH2I2"], "about": "A calculated cycle of thermal atomic layer deposition (ALD), in growth on one face of the film itself, so it says nothing of nucleation on another material. Its values are calculated, and use a measurement only where they say so. The precursor and the process may never have been tried, and volatility wasn't calculated. * marks an adsorbed species, (g) a gas and (s) a solid. Formulas show which atoms are joined, and no multiple bonds.", "caveat": "In rev-vdW-DF2's tests of this slab with Cl, CO and an adatom, a finer k-mesh than the energies' moved an energy of adsorption by up to 0.005 eV (0.2%), a wider cell (where the site was the same) by 0.007 eV (0.3%), and more held layers by 0.04 eV (2.1%), where the percentages are of those energies' mean size. The film is taken to be this form of the crystal, though it may grow in another, or be amorphous.", "series": ["Thermal ALD on tetragonal MoSi₂(110) with SiH2I2, in which the metal's precursor changes", "Thermal ALD on tetragonal MoSi₂(110) from Mo(CO)6, in which the co-reactant changes", "Thermal ALD from Mo(CO)6 and SiH2I2, in which the film or its face changes"], "conditions": "Mo(CO)6 at 10 Pa for 2 s, then SiH2I2 at 100 Pa for 10 s, each followed by 5 s in vacuum.", "method": {"slab": "The slab was cut from the crystal at rev-vdW-DF2's lattice (a = 3.215, c = 7.867 Å), and is 6.8 Å thick, with its lowest 50% of atoms held and Mo and Si outermost. In rev-vdW-DF2 its surface energy is 8% above that of the lowest face that was tried, (112), at chemical potentials midway between those of the film's equilibria with its two neighbouring solids.", "dft": "Plane-wave PAW DFT in our DFT code. Each adsorbed fragment and each step was calculated alone on a slab about 11 to 14 Å wide. Learned potentials proposed poses and paths, and rev-vdW-DF2 gave the structures and the adsorbates' harmonic vibrations. r²SCAN+rVV10, optB88-vdW and RPBE are single points on those. optB88-vdW is close kin to rev-vdW-DF2, so their agreement shows little. RPBE has no dispersion, and can leave a molecule unbound on those structures, which acts as a false barrier to its landing, so its kinetics means little for bulky precursors.", "network": "The steps were listed by rule: the loss of each ligand, the scissions of small fragments, chosen transfers of H and of ligands, and the ways to volatile products. A step outside that list may be faster. A metal complex or silane that any of our cycles doses is taken only in the pose in which it lands, even where a step makes it on the face. Some have a form that is lower by 0.2 to about 2 eV, so such a step can be far too slow. No step here joins C* to C2*, which can matter. ", "rates": "Harmonic transition-state theory, on the adsorbates' own modes less a saddle's lowest, with those under 50 cm⁻¹ raised to that, and ideal gases with their full entropy. There's no tunnelling, and equivalent paths count once. Diffusion and a molecule's landing in its adsorbed state are assumed to have no barrier. An atom joins or leaves a solid, with no barrier, as a bare adatom. On a flat face a lone one usually lies well above the solid, so the last ligand may leave more easily at a real step or island. A metal atom can also do so with one of the face's O, as at a kink, and in a further run with one halogen. Either can give etching, which may or may not be real. Where DFT's layers of a compound film's own elements, or of Al or Zn, gather into islands, atoms also pass straight between those and the solids, which can speed etching as well as growth, though a step's values are a lone adatom's. Other atoms first have to leave theirs.", "simulation": "Our own mean-field rate equations, with 15 sites a nm² and nothing fitted to measurements, ran from the clean face for up to 100 cycles. Residues can go on building up for thousands, so even a growth that isn't marked as still changing may later fall, or stop. By-products never return, one with a metal, Si or B but no C or H leaves no faster than its vapour pressure in that functional allows (where it isn't also a reactant, and the calculated solids and 100 Pa of O2 can make it up; RPBE's is often many powers of ten above the others', and can give false etching), and the face keeps its structure. In a cycle, residues stay on top and block the face, and a solid that their chemical potentials favour is only noted. The precursor was also run by itself, on the steps that all its cycles on this face share, and once more with its metal's carbides, nitrides, oxides and phosphides free to grow and one atomic layer of the film within reach. Any carbon of its own can also become graphite, with no barrier, in a third such run, and in no other. In those three its own O, and its N except on a nitride, are crowded as its other fragments are. No other solid has a surface of its own, so the model can miss the growth of an oxide that ends a real window. The cycles ended sooner only where they repeated exactly, or were very slow to integrate. Any others are marked as still changing if their deposit varied by over 5% plus 0.005 atoms a nm² in the last 30, unless they swing. A swing's mean can depend on the time steps. The metal and each calculated compound of the film's two elements can grow, with no barrier to nucleation or to mixing, though a bare metal atom reaches a compound only through its pure solid, and one atomic layer of the earlier film can react in each cycle, or in the whole of a reactant's run by itself. Many windows rest on that depth. Si or B that nothing takes up stays adsorbed, so its dose limits itself by assumption. Bare foreign adatoms that are under 1e-20 a site name no solid, unless the face also holds islands of them, or bare carbon chains.", "crowding": "A fragment's binding weakens as in DFT's layers of it, or of one with the same two or more atoms other than H, and steeply beyond the densest, which a small cell can make too sharp for a large ligand. Any other, and NH3, is raised by the layer's spreading pressure times its van der Waals footprint, and if it's volatile by at most its binding. Any attraction in DFT's layers is left out, unless single atoms gather into islands. A gas with a calculated vapour pressure counts as volatile above 1e-4 Pa, a sharp switch that can itself start or stop the growth. Only this cycle's own layers lend their curves, so another cycle on this face may crowd the same fragment differently. A molecule that may lie on top of the layer takes almost no room, so one that evaporates slowly can pile up past a layer. A metal complex's saddle is raised as its reactants are, and any other by the mean of its two sides. There are no hydrogen bonds between unlike species, so NH3 and H2O are hindered too much. In 5678 of our rev-vdW-DF2 calculations of a fragment or a saddle in a layer of another, made after this rule was chosen, the mean rise was 0.52 eV, and 0.80 eV by this rule, whose mean error was 0.50 eV (77% of the rises' mean size). 40% of those layers were of O, CO, Cl or F, and 75% on pure metals. A full layer can jam, since a step's products need their whole size in it, which can give a false lack of growth. Growth can be very sensitive to those sizes: making one residue 7% smaller cut one cycle's a hundredfold, and giving fragments that differ only in H their own sizes, in place of one, moved some onsets by over 200 K, in several functionals alike. The model also assumes that H crowds only H, that bare metal atoms crowd only each other, that a co-reactant's own O, N, halogen, Si, B, Al or Zn species crowd only each other (but for O beside a halide or oxide precursor), and that all the rest crowd each other. In DFT's layers those groups do crowd each other. The assumption stands in for a real layer's defects and for reactions on top of it, so the groups' amounts can add up to more than a real face holds. One further run has a single group."}, "checks_against_measurements": ["This model missed our pass mark against published processes (70% of each outcome right, and temperatures within 50 K, better than guessing their median and 75% in order). So did an earlier version, whose cases guided its changes. It ran at its own doses, on flat faces, and is fitted to no case, but wasn't built blind to any. Growth counted, self-limited or not, at any temperature that the paper tried, unless one foreign solid stayed favoured. The figures are rev-vdW-DF2's. Its new cases are too few for a pass. Of 6 processes that grew the metal, it grew it in 3, but all of those are just old cases with one more dose. In 6 that grew an oxide or a nitride, it grew no metal, but nothing else either. For 7 precursors, its temperatures of decomposition were a mean 219 K from the published ones (42% of the absolute temperature; +162 K with its sign), or 120 K (23%; +40 K) if their carbon can become graphite, against 85 K for guessing their median. Many of the published ones are only upper bounds, and one is disputed. On the old cases, which are no test of the changes, it grew the metal in 19 of the 24 that did (RPBE in 4, and rev-vdW-DF2 in 2 if every adsorbate crowds every other), and wrongly in 3 of the 11 that didn't. It was off by 78 K (16%; +58 K) in 18 lowest reported temperatures of growth, against 47 K for guessing, and by 267 K (50%; +255 K) in 8 of decomposition, or 126 K (24%; +37 K) with graphite, against 86 K. Temperatures outside 50 to 650 °C count as those ends, and without graphite 9 of the 15 precursors didn't decompose below 650 °C. Most of the processes that grew the metal burn the ligands of Ru, Rh or Ir, and none confirms the model's growth from a chloride, or of a silicide or an aluminide.", "The model also missed our pass mark on published processes for Co, Cu, Ni, Pt, W and four nitrides, with no silicide or aluminide among them. They were listed beforehand, but the model was then changed after runs on closely related cycles, and a few weren't calculated. In rev-vdW-DF2 it grew the metal in 13 of 15 that did (7 if every adsorbate crowds every other, and 4 in RPBE), though two of those were only a Cu precursor's own decomposition. The count stayed at 13 until more of nitrogen's steps were added, which made it 14, but that came after these results had been seen, so the gain is no test. It grew the metal in just 2 of 12 more that had been set aside as poorer tests. It grew a conducting nitride in 2 of 10 that did, and only from 450 °C. Of 28 that gave an oxide, another nitride or nothing, it wrongly grew the conductor in 11 (4 with that crowding), and nothing in 14. With O₂ or O₃ as the only co-reactant, all 12 processes of Co, Cu, Ni and W really gave oxides, but it gave the metal in 7. It was off by a mean 122 K (23% of the absolute temperature; +89 K with its sign) in 11 lowest reported temperatures of growth, most of all on the nitrides, against 79 K for guessing their median. In 11 temperatures of decomposition, many only bounds and none on Cu or Ni, it was off by 264 K (51%; +264 K), or 135 K (26%; +84 K) with graphite, against 66 K. Those figures count as 650 °C the 2 that didn't grow below that, and the 7 that didn't decompose (1 with graphite).", "Against the tabulated enthalpies of 26 whole reactions of 12 precursors (halides, carbonyls and RuO₄), for each molecule of precursor, the mean absolute error was 1.57 eV (47% of the mean size) in rev-vdW-DF2, 1.59 (47%) in r²SCAN+rVV10, 1.94 (57%) in optB88-vdW and 1.76 (52%) in RPBE. Every one was too far uphill in every method, so the methods' spread doesn't show this error. VASP repeated three of them in all but RPBE, and was a further 0.05 to 0.36 eV uphill (2% to 13% of the error). In rev-vdW-DF2, 93 differences between them of over 0.3 eV (5.1 on average) were 15% off, and 95% had the right sign. So rev-vdW-DF2 missed our pass mark (0.5 eV and 15%). For 3 that burn two precursors' ligands, the mean absolute error was 5.53 eV (8.9% of the mean size) in rev-vdW-DF2, 4.46 (7.1%) in r²SCAN+rVV10, 5.67 (9.1%) in optB88-vdW and 4.88 (7.8%) in RPBE. So rev-vdW-DF2 missed our pass mark (the same).", "Against 15 barriers of small molecules on Ru, Rh, Ir and NiAl, derived from measurements (three are those of functionals that match molecular beams, one of them RPBE), the mean absolute error was 0.41 eV (46% of the mean size) in rev-vdW-DF2, 0.50 (55%) in r²SCAN+rVV10, 0.35 (39%) in optB88-vdW and 0.16 (18%) in RPBE. On average rev-vdW-DF2 put the 7 from the gas 0.56 eV (77%) too low, the 5 splittings on the surface 0.29 eV (31%) too low and the 3 recombinations 0.28 eV (22%) too high. In rev-vdW-DF2, 29 differences between them of over 0.2 eV (0.87 on average) were 58% off, and 86% had the right sign. So rev-vdW-DF2 missed our pass mark (0.2 eV and 25%, with differences under 50% off and 85% right in sign). RPBE met it. Trends between faces are barely tested. No measured case had a halogen, a precursor or a large ligand, or was on Mo or a silicide.", "Against 9 binding energies of H, O and small molecules on Ru, Rh and Ir, derived from measurements, the mean absolute error was 0.33 eV (29% of the mean size) in rev-vdW-DF2, 0.49 (43%) in r²SCAN+rVV10, 0.33 (29%) in optB88-vdW and 0.29 (25%) in RPBE. In rev-vdW-DF2, all of them were too strong. RPBE's error is mostly that of NH₃ and two alkanes, which it binds too weakly or not at all. In rev-vdW-DF2, 7 differences between them of over 0.2 eV (0.61 on average) were 25% off, and 100% had the right sign. So rev-vdW-DF2 missed our pass mark (0.2 eV and 25%, with differences under 50% off and 85% right in sign). Trends between faces are barely tested. No measured case had a halogen, a precursor or a large ligand, or was on Mo or a compound."], "this_network": {"fragments": 61, "steps": {"with a saddle": 81, "with no saddle on their lowest proposed path": 4, "with an estimated top": 2, "dropped, since a fragment of theirs falls apart by itself": 1}, "layers": 15}, "how_steps_are_given": "Each functional's list is the reaction energy and the barrier (electronic, in eV), and log10 of the rate constant per second at 200, 300 and 400 °C. All are for the bare face, and count from reactants that lie apart, so crowding changes them. A rate is the constant times each reactant's coverage, and a landing's is for one site at its dose's pressure. The bonds and the prefactor are rev-vdW-DF2's, and the prefactor goes with the electronic barrier at 300 °C. The lists of fastest steps rank only scissions, chosen transfers and desorption, and not additions or most other reverse steps, which may be faster.", "cycle": {"simulation": "rev-vdW-DF2's at 225 °C", "outcome": "unlimited growth, with solid C favoured", "its last cycle's balance for each Mo atom, to two figures, without traces but with side reactions, which an endless supply of gas can make huge": "Mo(CO)6(g) + 31 SiH2I2(g) → MoSi2(s) + 4 SiHI3(g) + 25 SiI2(g) + 6 CO(g) + 29 H2(g)", "doubt": "For its gases to leave at 225 °C, the model's crowding has to weaken their binding: SiI2's by at least 1.5 eV and SiHI3's by at least 1.2 eV. On a real face they may stay, or react in another way.", "route": "One closed route along that cycle's net flows, for one unit of MoSi2. Others run beside it, so its net reaction needn't be the balance.", "net": {"reaction": "Mo(CO)6(g) + 6 SiH2I2(g) → MoSi2(s) + 4 SiHI3(g) + 6 CO(g) + 4 H2(g)", "electronic energy, and free energy at 200, 300 and 400 °C with each gas at 1 bar, in eV": {"rev-vdW-DF2": [3.21, -1.3, -2.14, -2.99], "r²SCAN+rVV10": [3.44, -1.07, -1.92, -2.77], "optB88-vdW": [3.62, -0.89, -1.74, -2.58], "RPBE": [3.28, -1.23, -2.08, -2.93]}, "agreement": "The functionals agree on the sign at 300 °C, where they differ by up to 0.40 eV, or 20% of its mean size.", "by_other_methods": {"about": "Enthalpy at 298 K, partly from measurement. The gases and the solid's free atoms are in each method, in Gaussians, with rev-vdW-DF2's vibrations. The atoms condense by their elements' measured enthalpies of sublimation (CRC Handbook, 2000), and a compound forms from its elements in rev-vdW-DF2. It has no spin–orbit coupling, whose lowering of a heavy atom would put deposition further downhill. No rate or simulation uses it. Against the tabulated enthalpies of 12 reductions of gaseous halides and oxides by H₂, the mean absolute error was 0.46 eV (20% of the mean size) in ωB97M-V, 0.55 (23%) in ωB97M(2) and 0.35 (15%) in CCSD(T). So ωB97M-V missed our pass mark (0.5 eV and 15%). On the 26 reactions by which the slabs' methods were checked, the mean absolute error was 0.72 eV (21% of the mean size) in ωB97M-V, 0.85 (25%) in ωB97M(2) and 0.32 (9.4%) in CCSD(T). On the 3 that burn ligands, the mean absolute error was 1.68 eV (2.7% of the mean size) in ωB97M-V, 1.68 (2.7%) in ωB97M(2) and 0.32 (2.1%) in CCSD(T) (on the 1 that gave a value). No scored case had Rh or Ir.", "enthalpy_at_25_°C_eV": {"CCSD(T)": 0.58, "ωB97M-V": 0.49, "ωB97M(2)": 1.24}}}, "doses": [{"dose": "Mo(CO)6", "sum": "Mo(CO)6(g) + 2 Si* → MoSi2(s) + 6 CO(g)", "steps": [{"step": "Mo(CO)6(g) → Mo(CO)6*", "rev-vdW-DF2": [-1.15, 0.0, 3.7, 3.7, 3.6], "r²SCAN+rVV10": [-1.25, 0.0, 3.7, 3.7, 3.6], "optB88-vdW": [-1.17, 0.0, 3.7, 3.7, 3.6], "RPBE": [0.68, 0.68, -8.6, -7.2, -6.2]}, {"step": "Mo(CO)6* → Mo(CO)5* + CO*", "note": "Its top is the highest of several saddles.", "rev-vdW-DF2": [-2.52, 0.3, 9.4, 10.0, 10.3], "r²SCAN+rVV10": [-2.63, 0.36, 8.8, 9.4, 9.9], "optB88-vdW": [-2.34, 0.33, 9.1, 9.7, 10.1], "RPBE": [-2.19, 0.31, 9.3, 9.8, 10.2], "bonds_at_the_saddle": "Mo–C 2.08 Å", "log10_prefactor": 12.6}, {"step": "Mo(CO)5* → Mo(CO)4* + CO*", "note": "Its lowest proposed path had no saddle. Any further barrier is the height of a pose on that path over the lowest one.", "rev-vdW-DF2": [-1.29, 0.3, 10.5, 11.1, 11.6], "r²SCAN+rVV10": [-1.37, 0.27, 10.9, 11.4, 11.8], "optB88-vdW": [-1.26, 0.23, 11.3, 11.8, 12.1], "RPBE": [-1.1, 0.07, 13.0, 13.1, 13.1], "log10_prefactor": 13.8}, {"step": "Mo(CO)4* → Mo(CO)3* + CO*", "rev-vdW-DF2": [-0.03, 0.22, 11.4, 11.8, 12.1], "r²SCAN+rVV10": [0.01, 0.23, 11.2, 11.7, 12.0], "optB88-vdW": [-0.07, 0.21, 11.5, 11.9, 12.2], "RPBE": [-0.52, 0.0, 13.0, 13.1, 13.1], "bonds_at_the_saddle": "Mo–O 3.09 Å", "log10_prefactor": 13.7}, {"step": "Mo(CO)3* → Mo(CO)2* + CO*", "note": "Its lowest proposed path only rose, with no saddle, so the barrier is a lower bound for that path.", "rev-vdW-DF2": [-0.6, 0.59, 7.7, 8.8, 9.6], "r²SCAN+rVV10": [-0.53, 0.68, 6.8, 8.1, 9.0], "optB88-vdW": [-0.56, 0.56, 8.0, 9.1, 9.8], "RPBE": [-0.49, 0.45, 9.2, 10.0, 10.6], "log10_prefactor": 14.0}, {"step": "Mo(CO)2* → Mo(CO)* + CO*", "rev-vdW-DF2": [0.47, 0.74, 5.1, 6.5, 7.5], "r²SCAN+rVV10": [0.77, 4.8, 6.2, 7.3], "optB88-vdW": [0.37, 0.63, 6.3, 7.5, 8.3], "RPBE": [0.43, 0.58, 6.8, 7.9, 8.7], "bonds_at_the_saddle": "Mo–O 2.85 Å", "log10_prefactor": 13.0}, {"step": "Mo(CO)* → Mo* + CO*", "rev-vdW-DF2": [-0.06, 0.05, 12.1, 12.2, 12.3], "r²SCAN+rVV10": [0.02, 0.05, 12.1, 12.3, 12.3], "optB88-vdW": [-0.04, 0.07, 11.9, 12.0, 12.1], "RPBE": [-0.2, 0.0, 12.9, 12.9, 12.8], "bonds_at_the_saddle": "Mo–O 2.88 Å", "log10_prefactor": 12.7}, {"step": "CO* → CO(g)", "times": "6", "rev-vdW-DF2": [2.03, 2.03, -5.3, -1.7, 0.8], "r²SCAN+rVV10": [2.08, 2.08, -5.9, -2.2, 0.4], "optB88-vdW": [1.99, 1.99, -4.8, -1.3, 1.1], "RPBE": [1.62, 1.62, -1.0, 1.9, 3.8], "log10_prefactor": 16.2}, {"step": "Mo* → Mo(s)", "reaction_energy_eV": {"rev-vdW-DF2": -1.89, "r²SCAN+rVV10": -2.04, "optB88-vdW": -1.8, "RPBE": -1.8}}, {"step": "1/2 Mo(s) + Si* → 1/2 MoSi2(s)", "times": "2", "reaction_energy_eV": {"rev-vdW-DF2": -0.36, "r²SCAN+rVV10": -0.43, "optB88-vdW": -0.25, "RPBE": -0.44}}]}, {"dose": "SiH2I2", "sum": "6 SiH2I2(g) → 4 SiHI3(g) + 4 H2(g) + 2 Si*", "steps": [{"step": "SiH2I2(g) → SiH2I2*", "times": "6", "rev-vdW-DF2": [-2.84, 0.0, 4.7, 4.6, 4.6], "r²SCAN+rVV10": [-2.76, 0.0, 4.7, 4.6, 4.6], "optB88-vdW": [-2.7, 0.0, 4.7, 4.6, 4.6], "RPBE": [-1.42, 0.0, 4.7, 4.6, 4.6]}, {"step": "SiH2I2* → SiHI2* + H*", "times": "6", "rev-vdW-DF2": [0.0, 7.1, 8.1, 8.8], "r²SCAN+rVV10": [0.02, 0.6, 6.5, 7.7, 8.5], "optB88-vdW": [-0.05, 0.48, 7.8, 8.7, 9.3], "RPBE": [0.02, 7.0, 8.1, 8.8], "bonds_at_the_saddle": "Si–H 3.36 Å", "log10_prefactor": 12.9}, {"step": "SiHI2* → SiI2* + H*", "times": "4", "rev-vdW-DF2": [0.24, 0.86, 4.7, 6.2, 7.3], "r²SCAN+rVV10": [0.37, 0.91, 4.3, 5.9, 7.0], "optB88-vdW": [0.26, 0.92, 4.1, 5.7, 6.9], "RPBE": [0.33, 0.84, 4.9, 6.4, 7.4], "bonds_at_the_saddle": "Si–H 2.07 Å", "log10_prefactor": 13.8}, {"step": "SiHI2* → SiHI* + I*", "times": "2", "rev-vdW-DF2": [0.15, 0.22, 10.5, 11.0, 11.2], "r²SCAN+rVV10": [0.12, 0.25, 10.3, 10.7, 11.1], "optB88-vdW": [0.12, 0.19, 10.9, 11.2, 11.5], "RPBE": [0.08, 0.23, 10.5, 10.9, 11.2], "bonds_at_the_saddle": "Si–I 4.22 Å", "log10_prefactor": 12.9}, {"step": "SiHI* → SiI* + H*", "times": "2", "note": "Its top isn't a converged saddle, but is held where a learned potential's was. In DFT further bonds parted beyond its top.", "rev-vdW-DF2": [-0.14, 0.0, 13.0, 13.0, 12.9], "r²SCAN+rVV10": [-0.15, 0.04, 12.6, 12.6, 12.6], "optB88-vdW": [-0.13, 0.02, 12.8, 12.7, 12.7], "RPBE": [-0.13, 0.06, 12.3, 12.3, 12.4], "log10_prefactor": 13.0}, {"step": "SiI* → Si* + I*", "times": "2", "note": "Its lowest proposed path had no saddle. Any further barrier is the height of a pose on that path over the lowest one.", "rev-vdW-DF2": [-0.36, 0.03, 11.9, 12.0, 12.0], "r²SCAN+rVV10": [-0.42, 0.0, 12.3, 12.2, 12.2], "optB88-vdW": [-0.4, 0.04, 11.8, 11.9, 11.9], "RPBE": [-0.36, 0.08, 11.4, 11.5, 11.6], "log10_prefactor": 12.2}, {"step": "SiI2* + I* → SiI3*", "times": "4", "rev-vdW-DF2": [0.27, 0.54, 6.8, 7.8, 8.5], "r²SCAN+rVV10": [0.19, 0.6, 6.2, 7.3, 8.1], "optB88-vdW": [0.27, 0.53, 6.9, 7.9, 8.6], "RPBE": [0.07, 0.56, 6.6, 7.6, 8.4], "bonds_at_the_saddle": "Si–I 2.93 Å", "log10_prefactor": 12.6}, {"step": "SiI3* + H* → SiHI3*, with no saddle by assumption", "times": "4", "note": "Many starts of SiHI3* fell apart as they relaxed on the learned potential PET-MAD, so the simulation lets it split and rejoin with no saddle, beside any path that has one. DFT didn't test that.", "reaction_energy_eV": {"rev-vdW-DF2": 0.11, "r²SCAN+rVV10": 0.06, "optB88-vdW": 0.04, "RPBE": 0.22}}, {"step": "SiHI3* → SiHI3(g)", "times": "4", "rev-vdW-DF2": [3.08, 3.08, -14.5, -9.0, -5.1], "r²SCAN+rVV10": [2.99, 2.99, -13.6, -8.2, -4.4], "optB88-vdW": [3.07, 3.07, -14.5, -8.9, -5.1], "RPBE": [1.42, 1.42, 3.2, 5.6, 7.3], "log10_prefactor": 18.1}, {"step": "2 H* → H2*", "times": "4", "rev-vdW-DF2": [-0.14, 0.15, 11.0, 11.3, 11.5], "r²SCAN+rVV10": [-0.21, 0.1, 11.5, 11.7, 11.8], "optB88-vdW": [-0.1, 0.22, 10.3, 10.7, 11.0], "RPBE": [-0.2, 0.11, 11.4, 11.6, 11.8], "bonds_at_the_saddle": "H–H 1.38 Å", "log10_prefactor": 12.6}, {"step": "H2* → H2(g)", "times": "4", "rev-vdW-DF2": [0.61, 0.61, 8.6, 9.6, 10.3], "r²SCAN+rVV10": [0.69, 0.69, 7.7, 8.9, 9.7], "optB88-vdW": [9.3, 10.1, 10.7], "RPBE": [0.38, 0.38, 11.1, 11.6, 12.0], "log10_prefactor": 15.0}]}]}, "competing_reactions": {"fastest_steps_of_each_reactant_and_ligand": {"Mo(CO)6*": [{"step": "Mo(CO)6* → Mo(CO)5* + CO*", "values": "as above"}, {"step": "Mo(CO)6* → Mo(CO)6(g)", "rev-vdW-DF2": [1.15, 1.15, 5.8, 7.8, 9.2], "r²SCAN+rVV10": [1.25, 1.25, 4.7, 6.9, 8.5], "optB88-vdW": [1.17, 1.17, 5.6, 7.7, 9.1], "RPBE": [-0.68, 0.0, 13.0, 13.1, 13.1], "log10_prefactor": 17.9}], "SiH2I2*": [{"step": "SiH2I2* → SiH2I* + I*", "note": "In DFT further bonds parted beyond its top.", "rev-vdW-DF2": [-0.01, 0.17, 10.6, 11.0, 11.2], "r²SCAN+rVV10": [-0.07, 0.16, 10.7, 11.0, 11.3], "optB88-vdW": [-0.14, 0.17, 10.7, 11.0, 11.3], "RPBE": [-0.19, 0.18, 10.6, 10.9, 11.1], "bonds_at_the_saddle": "Si–I 2.96 Å", "log10_prefactor": 12.5}, {"step": "SiH2I2* → SiHI2* + H*", "values": "as above"}, {"step": "SiH2I2* → SiH2I2(g)", "rev-vdW-DF2": [2.84, 2.84, -13.0, -7.8, -4.2], "r²SCAN+rVV10": [2.76, 2.76, -12.1, -7.0, -3.6], "optB88-vdW": [2.7, 2.7, -11.5, -6.6, -3.1], "RPBE": [1.42, 1.42, 2.1, 4.7, 6.4], "log10_prefactor": 17.2}], "CO*": [{"step": "CO* → CO(g)", "values": "as above"}, {"step": "CO* → C* + O*", "rev-vdW-DF2": [-0.33, 1.7, -5.9, -2.9, -0.7], "r²SCAN+rVV10": [1.69, -5.9, -2.8, -0.7], "optB88-vdW": [-0.36, 1.68, -5.7, -2.7, -0.6], "RPBE": [0.07, 2.04, -9.6, -5.9, -3.3], "bonds_at_the_saddle": "C–O 1.87 Å", "log10_prefactor": 12.0}]}, "the_precursor_alone": {"about": "One dose and purge of the precursor on the clean face at 400 °C, in rev-vdW-DF2's simulation.", "gases_given_off_less_taken_up_per_nm2": {"CO(g)": 820, "Mo(CO)6(g)": -140, "CO2(g)": 0.022}, "left_on_each_nm2": {"C*": 0.12, "O*": 0.1}, "one_of_its_routes": "Mo(CO)6(g) → Mo(s) + 6 CO(g)", "steps": [{"step": "Mo(CO)6(g) → Mo(CO)6*", "values": "as above"}, {"step": "Mo(CO)6* → Mo(CO)5* + CO*", "values": "as above"}, {"step": "Mo(CO)5* → Mo(CO)4* + CO*", "values": "as above"}, {"step": "Mo(CO)4* → Mo(CO)3* + CO*", "values": "as above"}, {"step": "Mo(CO)3* → Mo(CO)2* + CO*", "values": "as above"}, {"step": "Mo(CO)2* → Mo(CO)* + CO*", "values": "as above"}, {"step": "Mo(CO)* → Mo* + CO*", "values": "as above"}, {"step": "CO* → CO(g)", "times": "6", "values": "as above"}, {"step": "Mo* → Mo(s)", "values": "as above"}]}, "by_thermodynamics": {"about": "Each reactant's most favourable overall reaction by itself or with the film, whatever its rate, among the calculated solids and this network's gases, by rev-vdW-DF2's free energy at 300 °C.", "Mo(CO)6": {"reaction": "8/3 MoSi2(s) + Mo(CO)6(g) → 3 SiO2(s) + 11/3 MoC(s) + 7/3 SiC(s)", "electronic energy, and free energy at 200, 300 and 400 °C with each gas at 1 bar, in eV": {"rev-vdW-DF2": [-16.04, -13.98, -13.54, -13.11], "r²SCAN+rVV10": [-17.69, -15.62, -15.19, -14.76], "optB88-vdW": [-17.06, -15.0, -14.56, -14.13], "RPBE": [-11.24, -9.18, -8.74, -8.31]}, "agreement": "The functionals agree on the sign at 300 °C, where they differ by up to 6.45 eV, or 50% of its mean size."}, "SiH2I2": {"reaction": "SiH2I2(g) → 1/2 Si(s) + 1/2 SiI4(g) + H2(g)", "electronic energy, and free energy at 200, 300 and 400 °C with each gas at 1 bar, in eV": {"rev-vdW-DF2": [-0.11, -0.29, -0.32, -0.35], "r²SCAN+rVV10": [-0.06, -0.24, -0.27, -0.3], "optB88-vdW": [-0.1, -0.27, -0.3, -0.34], "RPBE": [0.06, -0.11, -0.14, -0.17]}, "agreement": "The functionals agree on the sign at 300 °C, where they differ by up to 0.18 eV, or 70% of its mean size."}}, "decomposition_in_the_gas": {"method": "Single points in Gaussian bases in our DFT code, on PBE0-D3(BJ) structures, for the single steps that a search with the learned potential OrbMol-v2 found likeliest. Saddles have transition-state theory's rates, and bonds that break without one a ceiling, from rejoining at every collision. The rates are for 10 Pa of the vapour in 100 Pa of N2, and are forward ones alone, so less is lost where the products rejoin. Surfaces, chains and routes of several steps aren't counted, and can be far faster. Against 5 measured rates of silanes' and aluminium alkyls' eliminations at high pressure, the rates were off by a mean factor of 18.1 in ωB97M-V, 19.8 in PBE0-D3(BJ) and 86.0 in r²SCAN-D4. As free-energy barriers, in ωB97M-V, 8 differences between them of over 0.2 eV (0.68 on average) were 29% off, and 100% had the right sign. So ωB97M-V missed our pass mark (tenfold, with differences under 50% off and 85% right in sign). No transition metal's rate was checked, nor the slowing at low pressure. These rates aren't in the simulation.", "Mo(CO)6": {"fastest_at_400_°C": "Mo(CO)6 → Mo(CO)5 + CO", "log10 of a ceiling on the calculated channels' forward rate per second at 200, 300 and 400 °C": {"ωB97M-V": [1.6, 4.4, 5.6], "PBE0-D3(BJ)": [0.0, 3.2, 5.1], "r²SCAN-D4": [0.0, 3.2, 5.1], "ωB97M(2)": [0.3, 3.5, 5.2], "CCSD(T)": [1.2, 4.1, 5.5]}}, "SiH2I2": {"fastest_at_400_°C": "SiH2I2 → SiHI + HI", "log10 of the calculated channels' forward rate per second at 200, 300 and 400 °C": {"ωB97M-V": [-13.2, -8.7, -5.7], "PBE0-D3(BJ)": [-14.2, -9.5, -6.2], "r²SCAN-D4": [-14.1, -9.3, -6.1], "ωB97M(2)": [-13.8, -9.3, -6.1], "CCSD(T)": [-13.5, -9.0, -5.8]}}}}, "simulated_growth": {"about": "Simulated every 25 °C. Growth is the metal's atoms a nm² in the last cycle, and counts from 0.15. It's unlimited, as in chemical vapour deposition, if it's over 30 or if a dose of the precursor by itself still deposits over a quarter as much after 200 to 1,900 s of it, on the shared steps, which lack any traps or routes that this cycle's add. That deposit may then still be changing, by tenfold or more. What one reactant deposits otherwise is named at about that share, and etching is a net loss of the metal. Such rates assume an endless supply of gas. Self-limited growth needn't be saturated, since the cycle may clear the residues that stop a reactant by itself. A window is where growth is self-limited, the metal's share of the deposit is within 9 at.% of the film's, the precursor doesn't go on depositing with its residues, and no foreign solid is named. One is named only if it's favoured at the end of every dose (in unlimited growth, of the precursor's), among the elements and the incomplete set of compounds, nearly all binary, that were calculated. The face also has to hold over one atom a nm² of each of its foreign elements, even if only in whole ligands, so a solid may be favoured within a window too. Of several, the one that gains most for each of its atoms is named, though another may be more stable. All four functionals put every checked deposition from a halide, a carbonyl or RuO4 too far uphill, by about half of its enthalpy's mean size, so a lack of growth, or etching, may be false even where they agree.", "doubt": "Any metal from the precursor by itself grows at this compound face's rates, though it would soon cover the face, so such growth may be false. The precursor's carbon has no sink in the model's main runs, so any that stays shuts the face, and limits the growth by assumption. A lack of deposition by the precursor alone, or a window's upper end, is therefore no sign that it's stable. In the other limit, if its carbon can also become graphite with no barrier, which may be too easy, the precursor alone first goes on depositing at 225 °C in rev-vdW-DF2. Only bare C atoms and chains become graphite, so any other fragments can jam the face, and delay that by over 100 K. Growth counts as self-limited at 400 °C in r²SCAN+rVV10, though it's unlimited at a lower temperature. Only thresholds tell the two apart, so it may still rise in step with the dose. In rev-vdW-DF2 at 375 to 400 °C a dose converts or removes nearly all of the main solid in the one layer within reach, so with a deeper reach it might go on.", "rev-vdW-DF2": {"outcomes": {"50 to 150 °C": "no growth of MoSi2, with solid SiC favoured", "175 to 200 °C": "no growth of MoSi2, with solid SiO2 favoured", "225 to 300 °C": "unlimited growth, with solid C favoured", "325 to 350 °C": "unlimited growth, with solid C favoured; the precursor by itself deposits more if its residues can form Mo2C", "375 to 425 °C": "unlimited growth, with solid C favoured; a dose converts or removes nearly all of the main solid within reach, so the amounts may depend on that assumed depth; the precursor by itself deposits more if its residues can form Mo2C", "450 °C": "unlimited growth, with solid C favoured; the precursor by itself deposits more if its residues can form Mo2C", "475 to 650 °C": "unlimited growth, with solid C favoured; a dose converts or removes nearly all of the main solid within reach, so the amounts may depend on that assumed depth; the precursor by itself deposits more if its residues can form Mo2C"}, "°C": [100, 150, 200, 250, 300, 350, 400], "Mo in a cycle": [0, 0.0072, 0.07, 0.66, 3.8, 16, 50], "Si in a cycle": [0, 0.014, 0.14, 1.3, 7.7, 31, 100], "Mo from the precursor alone, with no sink for its carbon": [0, 0.0069, 0.07, 0.64, 4.3, 15, 13], "the same if its residues can form solids": [0, 0.0069, 0.07, 0.64, 4.9, 29, 140], "Mo from the precursor alone, if its residues can form solids, and its carbon graphite, with no barrier": [0, 0.0069, 0.07, 0.64, 4.9, 29, 140], "still_changing_in_the_last_cycle": "300 to 650 °C", "C left in broken ligands by its first dose": [0, 0, 0, 0, 0.014, 0.12, 0.12], "at_200_°C_where_the_cycles_give_no_growth": {"left_on_each_nm2": {"Si*": 14, "CO*": 5.6}, "most_limiting_step": "CO* → CO(g), in the dose and purge of Mo(CO)6. Its barrier on the bare face is 2.03 eV. Made ten times faster both ways, it raises the growth a few cycles later from 0.07 to 0.27, the most of 19 tried that pile up no residue. Over the last 20 of 200 more cycles the mean growth is 0.27 with that haste, and 0.07 without."}}, "r²SCAN+rVV10": {"outcomes": {"50 °C": "no growth of MoSi2, with solid SiO2 favoured", "75 to 175 °C": "no growth of MoSi2, with solid SiC favoured", "200 to 225 °C": "no growth of MoSi2, with solid SiO2 favoured", "250 to 300 °C": "unlimited growth, with solid C favoured", "325 to 375 °C": "unlimited growth, with solid C favoured; the precursor by itself deposits more if its residues can form Mo2C", "425 to 650 °C": "unlimited growth, with solid C favoured; the precursor by itself deposits more if its residues can form Mo2C"}, "°C": [100, 150, 200, 250, 300, 350, 400], "Mo in a cycle": [0, 0, 0.034, 0.34, 2.4, 8.5, 28], "Si in a cycle": [0, 0.0067, 0.069, 0.69, 4.9, 17, 56], "Mo from the precursor alone, with no sink for its carbon": [0, 0, 0.034, 0.33, 2.5, 8.2, 7.0], "the same if its residues can form solids": [0, 0, 0.034, 0.33, 2.7, 17, 81], "Mo from the precursor alone, if its residues can form solids, and its carbon graphite, with no barrier": [0, 0, 0.034, 0.33, 2.7, 17, 81], "still_changing_in_the_last_cycle": "75 and 325 to 650 °C", "C left in broken ligands by its first dose": [0, 0, 0, 0, 0.014, 0.18, 0.25], "at_225_°C_where_the_cycles_give_no_growth": {"left_on_each_nm2": {"Si*": 14, "CO*": 5.6}, "most_limiting_step": "CO* → CO(g), in the dose and purge of Mo(CO)6. Its barrier on the bare face is 2.08 eV. Made ten times faster both ways, it raises the growth a few cycles later from 0.11 to 0.46, the most of 20 tried that pile up no residue. Over the last 20 of 200 more cycles the mean growth is 0.47 with that haste, and 0.11 without."}}, "optB88-vdW": {"outcomes": {"50 to 125 °C": "no growth of MoSi2, with solid SiC favoured", "150 to 200 °C": "no growth of MoSi2, with solid SiO2 favoured", "225 to 275 °C": "unlimited growth, with solid C favoured", "300 to 350 °C": "unlimited growth, with solid C favoured; the precursor by itself deposits more if its residues can form Mo2C", "375 to 650 °C": "unlimited growth, with solid C favoured; a dose converts or removes nearly all of the main solid within reach, so the amounts may depend on that assumed depth; the precursor by itself deposits more if its residues can form Mo2C"}, "°C": [100, 150, 200, 250, 300, 350, 400], "Mo in a cycle": [0, 0.0089, 0.1, 1.0, 5.6, 26, 58], "Si in a cycle": [0, 0.018, 0.2, 2.0, 11, 51, 120], "Mo from the precursor alone, with no sink for its carbon": [0, 0.0085, 0.1, 0.99, 6.3, 24, 12], "the same if its residues can form solids": [0, 0.0085, 0.1, 0.99, 7.7, 44, 210], "Mo from the precursor alone, if its residues can form solids, and its carbon graphite, with no barrier": [0, 0.0085, 0.1, 0.99, 7.7, 44, 210], "still_changing_in_the_last_cycle": "300 to 650 °C", "C left in broken ligands by its first dose": [0, 0, 0, 0, 0.021, 0.094, 0.12], "at_200_°C_where_the_cycles_give_no_growth": {"left_on_each_nm2": {"Si*": 14, "CO*": 5.6}, "most_limiting_step": "CO* → CO(g), in the dose and purge of Mo(CO)6. Its barrier on the bare face is 1.99 eV. Made ten times faster both ways, it raises the growth a few cycles later from 0.1 to 0.42, the most of 22 tried that pile up no residue. Over the last 20 of 200 more cycles the mean growth is 0.42 with that haste, and 0.1 without."}}, "RPBE": {"outcomes": {"50 to 650 °C": "no growth of MoSi2"}, "°C": [100, 150, 200, 250, 300, 350, 400], "Mo in a cycle": [0, 0, 0, 0, 0, 0, 0], "Si in a cycle": [0, 0, 0, 0, 0, 0, 0], "Mo from the precursor alone, with no sink for its carbon": [0, 0, 0, 0, 0, 0, 0], "Mo from the precursor alone, if its residues can form solids, and its carbon graphite, with no barrier": [0, 0, 0, 0, 0, 0, 0], "C left in broken ligands by its first dose": [0, 0, 0, 0, 0, 0, 0], "at_400_°C_where_the_cycles_give_no_growth": {"left_on_each_nm2": {"Si*": 14}, "most_limiting_step": "Mo(CO)6* → Mo(CO)5* + CO*, in the dose and purge of Mo(CO)6. Its barrier on the bare face is 0.31 eV. Made ten times faster both ways, it raises the growth a few cycles later from 2.4e-08 to 2.4e-07, the most of 21 tried that pile up no residue. Over the last 20 of 200 more cycles the mean growth is 2.4e-07 with that haste, and 2.4e-08 without."}}, "rev-vdW-DF2, if every adsorbate crowds every other": {"50 to 300 °C": "no growth of MoSi2", "325 to 650 °C": "no growth of MoSi2; the precursor by itself deposits more if its residues can form Mo2C"}, "rev-vdW-DF2, if a metal atom can join or leave the film with one halogen, as at a kink": {"50 to 150 °C": "no growth of MoSi2, with solid SiC favoured", "175 to 200 °C": "no growth of MoSi2, with solid SiO2 favoured", "225 to 300 °C": "unlimited growth, with solid C favoured", "325 to 350 °C": "unlimited growth, with solid C favoured; the precursor by itself deposits more if its residues can form Mo2C", "375 to 425 °C": "unlimited growth, with solid C favoured; a dose converts or removes nearly all of the main solid within reach, so the amounts may depend on that assumed depth; the precursor by itself deposits more if its residues can form Mo2C", "450 °C": "unlimited growth, with solid C favoured; the precursor by itself deposits more if its residues can form Mo2C", "475 to 650 °C": "unlimited growth, with solid C favoured; a dose converts or removes nearly all of the main solid within reach, so the amounts may depend on that assumed depth; the precursor by itself deposits more if its residues can form Mo2C"}}, "one_simulated_cycle": {"about": "Cycle 100 of rev-vdW-DF2's simulation at 225 °C, on each nm². Only the largest amounts are given.", "doses": [{"dose": "Mo(CO)6", "gases_given_off_less_taken_up": {"CO(g)": 1.3, "Mo(CO)6(g)": -0.22}, "left_after_its_purge": {"Si*": 13, "CO*": 5.6}, "change_in_solids": {"MoSi2(s)": 0.22}}, {"dose": "SiH2I2", "gases_given_off_less_taken_up": {"SiH2I2(g)": -6.8, "H2(g)": 6.3, "SiI2(g)": 5.5, "SiHI3(g)": 0.88, "CO(g)": 0.014}, "left_after_its_purge": {"Si*": 14, "CO*": 5.5}, "change_in_solids": {}}]}, "simulated_window_up_to_400_°C": {"rev-vdW-DF2": "none", "r²SCAN+rVV10": "none", "optB88-vdW": "none", "RPBE": "none", "agreement": "No functional has one.", "rev-vdW-DF2, if every adsorbate crowds every other": "none", "rev-vdW-DF2, if a metal atom can join or leave the film with one halogen, as at a kink": "none", "self-limited growth, without the window's other conditions": {"rev-vdW-DF2": "none", "r²SCAN+rVV10": "400 °C", "optB88-vdW": "none", "RPBE": "none"}}}